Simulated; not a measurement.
{"formula": "RaFeAtO6", "space_group": "P312", "property": "effective masses", "method": {"name": "r²SCAN+U without spin–orbit coupling or phonons, as the bare bands' conductivity masses, averaged over each edge's carriers at 300 K", "program": "The DFT code and BoltzTraP2 26.3.1"}, "notes": ["A carrier's mass is the harmonic mean over directions.", "The distance to the next band is the least at one k-point, among the states within 0.1 eV of the edge.", "The masses are averaged over magnetic domains.", "The moments are held in their order, which a real crystal may have lost at 300 K. Another order, even of nearly the same energy, can halve or double a heavy mass.", "These masses can depend strongly on the U, and with the same U two codes differed by a quarter in one of our tests. Real carriers in such a crystal may hop as small polarons, which are left out.", "The remaining notes are on the crystal's structure and ground state.", "Nearly all the compounds of At and Ra from which the hull is built are copies of like elements' compounds, so a missing competing phase is likelier than usual.", "Spin–orbit coupling, left out unless a result names it, is strong in At. In our r²SCAN tests it raised four astatides' formation energies by 0.2 eV per At atom, lowered KAtF₄'s by as much, and narrowed the astatides' gaps by up to 0.9 eV.", "In our tests on oxides, the gap in r²SCAN with a U missed measured ones by 0.5 eV on average, and was about as often too wide as too narrow.", "r²SCAN+U can choose the wrong magnetic order, or give one to a crystal that really has none."], "caution": "Some of these results are doubtful; see the notes after them.", "structure": {"cell": {"a": 5.385, "c": 5.96}, "sites": [["Ra", "1a", 0, 0, 0], ["Fe", "1d", "1/3", "2/3", 0.5], ["At", "1f", "2/3", "1/3", 0.5], ["O", "6l", 0.3914, 0.0048, 0.6913]], "relaxed_in": "r²SCAN+U (U = 2.5 eV on Fe)", "starting_structure": "a guess, made by putting other elements into another crystal's structure, with its cell estimated from like compounds, by learned potentials and a fit to DFT's volumes"}, "values": {"electron_mass_mₑ": 0.74, "electron_masses_by_direction_mₑ": {"in the ab plane": 0.66, "along c": 0.98}, "electron_density_of_states_mass_mₑ": 0.7, "effective_density_of_conduction_states_at_300_K_per_cm3": 1.5e+19, "distance_to_the_next_conduction_band_of_its_spin_eV": 0.68, "hole_mass_mₑ": 8.5, "hole_masses_by_direction_mₑ": {"in the ab plane": 7.9, "along c": 10}, "hole_density_of_states_mass_mₑ": 10, "effective_density_of_valence_states_at_300_K_per_cm3": 8.4e+20, "distance_to_the_next_valence_band_of_its_spin_eV": 0.05}, "ground_state": {"method": "r²SCAN+U", "program": "dft", "energy_above_hull_meV_per_atom": 40, "magnetic_order": "antiferromagnetic"}, "notes_on_the_results": {"notes": ["The gap of these bands, 0.90 eV, is well under HSE06's, 1.90, but HSE06 can overstate the gaps of such compounds, so either may be the nearer.", "The magnetic cell is twice as large as the crystal's primitive cell. That folds the bands, so the next band can be the same one, brought from another wavevector."], "on_the_method": {"known_error": "We have no test on magnets or on bands as narrow as its holes', whose masses depend strongly on the functional and the U, and whose real carriers often hop as small polarons."}}, "run_times": {"this_property": ["r²SCAN+U single point with band energies, 6 runs (18 atoms, 192 k-points, spin-polarised): from 30 s (bands at 1 k-point) to 4.5 min (bands at 320 k-points) on 16 vCPUs, summing to 19 min.", "BoltzTraP2, band interpolation and Boltzmann transport (18 atoms, 6 bands, 408 irreducible k-points): 5 s on 4 vCPUs (AMD EPYC).", "Together these used 5.0 vCPU-hours."]}}